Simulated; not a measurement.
{"formula": "In2NbBr4Cl2", "space_group": "C2/m", "property": "magnetic ground state among collinear orders", "method": {"name": "r²SCAN+rVV10", "program": "dft", "known_error": "On insulators without a U in our tests, it told rightly whether a magnet has a net moment or is an antiferromagnet in 124 of 135, missed measured ordered moments by 0.4 μB on average, and gave an order to 9 of 22 that really have none. Its competing phases and elements may have used any of our builds. Put on one zero, their energies agreed within 0.13 meV per atom in nine of ten, but about one magnetic run in fifty ended in another state."}, "notes": ["The moments are spins alone, and a site's is that within a sphere whose radius is about 0.4 of its atom's shortest bond. That holds only a third to three quarters of a 4d or 5d ion's spin.", "Without a U, the gap in r²SCAN+rVV10 of a compound with moments on an open d shell can be several times too narrow."], "caution": "Some of these results are doubtful; see the notes after them.", "structure": {"cell": {"a": 11.906, "b": 7.439, "c": 7.601, "beta": 128.9}, "sites": [["In", "4i", 0.248, 0, 0.7481], ["Nb", "2a", 0, 0, 0], ["Br", "8j", 0.0359, 0.2458, 0.7953], ["Cl", "4i", 0.2499, 0, 0.3031]], "relaxed_in": "r²SCAN+rVV10", "starting_structure": "a calculated one from the Alexandria database"}, "values": {"magnetic_order": "antiferromagnetic", "kind_of_order_is_decided_in_this_method": true, "net_moment_μB_per_formula_unit": 0.0, "site_moments_μB": {"Nb": [0.6, -0.6]}, "list_of_orders": [{"order": "the ground state's order (spins opposed in half of the Nb–Nb pairs at 7.02 Å and half at 7.09 Å)", "energy_meV_per_magnetic_atom": -4.6}, {"order": "spins opposed in all of the Nb–Nb pairs at 7.02 Å and none at 7.09 Å", "energy_meV_per_magnetic_atom": -3.0}, {"order": "spins opposed in all of the Nb–Nb pairs at 7.02 Å and all at 7.09 Å", "energy_meV_per_magnetic_atom": -2.5}, {"order": "parallel spins", "energy_meV_per_magnetic_atom": 0}]}, "ground_state": {"method": "r²SCAN+rVV10", "program": "dft", "energy_above_hull_meV_per_atom": 60}, "notes_on_the_results": {"notes": ["By their coarse meshes of k-points, the list's energies can be several meV off.", "The crystal's strongest bonds, judged by their lengths, formed layers before its relaxation, and now form a three-dimensional network.", "Spins are opposed in half of the Nb–Nb pairs at 7.02 Å and in half at 7.09 Å. The spins form alternating (1 1 −1) layers, 5.3 Å apart. With its spins parallel, the net moment is 1.00 μB per formula unit, which counts the spin outside the spheres too.", "This is the lowest state found from ten collinear starts. The list's distances and energies, per Nb, are from rougher runs with fewer k-points, on the structure relaxed from parallel spins. With the two compared states relaxed and with the full k-points, this state lies 4.7 meV per Nb below parallel spins. The list leaves out further states, from +0.1 up."]}}